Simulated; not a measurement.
{"formula": "Ca2Cu3InGa4", "space_group": "P-4m2", "property": "optical response and colour of a metal", "method": {"name": "r²SCAN", "program": "dft", "known_error": "In our tests on 21 metals, its reflectance near 633 nm missed the measured one by 4 percentage points in the median, but by 19 to 28 in copper, TiN and AuAl₂, and in an earlier test by 38 in VN."}, "notes": ["The spectrum is that of independent particles, without local fields or spin–orbit coupling. The free electrons' damping isn't calculated, but taken as 0.1 eV. The transitions between bands are smeared by 0.1 eV, and their lifetimes, which would smooth peaks and dips, are left out.", "A reflectance is a flat surface's at normal incidence, and the colour is that of its mirror reflection in daylight. They and ε are means over polarisations. The film is free-standing and has that mean ε, and the sunlight is AM1.5G. The sphere is far smaller than the wavelength, and a value for a range is a mean over photon energy. The dip is the lowest clear local minimum from 390 to 750 nm, and its place is only rough.", "r²SCAN puts the filled d bands of Cu too high, so any transitions from them begin too low, in a true metal by some tenths of an eV.", "The lowest plasmon is taken as the first energy at which ε₁ rises through zero with an ε₂ under 2, or under 5 if that zero is sharp. The strongest peak of energy loss can lie far higher. Over 8 eV ε₁ often grazes zero, so the plasmon can be many eV wide, and another zero could have counted. Its energy hasn't been tested against measurement."], "values": {"unscreened_plasma_energy_of_free_electrons_eV": 5.93, "least_unscreened_plasma_energy_over_polarisations_eV": 5.25, "polarisation_of_plasmon_and_onset": "across c", "lowest_plasmon_eV": 12.92, "interband_onset_eV": null, "reflectance_percent": {"450 nm": 48, "550 nm": 65, "633 nm": 66, "650 nm": 65}, "permittivity_at_633_nm": {"ε1": -11, "ε2": 17}, "dip_in_reflectance": {"wavelength_nm": 400, "reflectance_percent": 43}, "interband_ε2": {"0.5 eV": 85, "0.75 eV": 40, "1 eV": 23, "1.25 eV": 17, "1.5 eV": 15, "2 eV": 16, "3 eV": 9.1, "5 eV": 5.6}, "plasmonic_quality_−ε1/ε2_at_633_nm": 0.61, "colour_CIELAB": {"L*": 84, "a*": -2, "b*": 15, "C*": 15}, "sunlight_absorbed_by_an_opaque_piece_percent": 31, "daylight_through_a_10_nm_film_percent": 33, "width_of_hyperbolic_range_eV": 0.0, "absorption_of_a_small_sphere_in_water_um2_per_um3": {"400 to 700 nm": 24, "700 to 1350 nm": 4.9}, "mean_interband_ε2_from_800_to_2500_nm": 31}, "structure": {"cell": {"a": 4.174, "c": 10.689}, "sites": [["Ca", "2g", 0, 0.5, 0.2621], ["Cu", "1a", 0, 0, 0], ["Cu", "2g", 0, 0.5, 0.6235], ["In", "1b", 0.5, 0.5, 0], ["Ga", "1c", 0.5, 0.5, 0.5], ["Ga", "1d", 0, 0, 0.5], ["Ga", "2g", 0, 0.5, 0.8463]], "relaxed_in": "r²SCAN", "starting_structure": "a calculated one from the Alexandria database"}, "ground_state": {"method": "r²SCAN", "program": "dft", "energy_above_hull_meV_per_atom": 48, "magnetic_order": "none"}, "notes_on_the_results": {"notes": ["The free electrons' plasma energy is 5.93 eV (6.2 across c and 5.2 along c). The plasmon is given for light polarised across c, where the crystal conducts best. With the transitions between bands, the lowest plasmon lies at 12.92 eV, where that polarisation's ε₁ rises through zero and ε₂, with the free electrons' part, is 0.42.", "Up to 8 eV, the mean ε₂ of the transitions between bands has a local peak of 10 at 3.4 eV. For light polarised across c, the ε₂ of the transitions between bands is already over 1 at 0.3 eV, the lowest energy that is looked at, so no onset is given. A clear window, in which it stays under 1 just above the plasmon, is looked for only where the plasmon lies under 5 eV.", "The absorption of a small sphere of it in water has no strong, clear peak between 0.5 and 5 eV, but rises to 94 μm² per μm³ by 5 eV. The sphere's plasmon needs ε₁ near −3.5 and a small ε₂.", "From 2.72 eV to 3.16 eV, ε₁ is negative for one polarisation and positive for another, and that is the widest of several such stretches. But to count as hyperbolic it has to be larger in size than ε₂ in both, and no such range is 0.05 eV wide. Within that stretch it comes nearest at 2.92 eV, where ε is −2.7 + 8.7i across c and 0.51 + 9.5i along c."]}, "run_times": {"this_property": ["r²SCAN single point with independent-particle optics (10 atoms, 324 k-points, 162-point k-mesh for the optics, 139 bands, k·p interpolation between the k-points): 1.8 min on 4 vCPUs (AMD EPYC)."]}}